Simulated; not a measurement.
{"formula": "Si2Se", "space_group": "Cmcm", "property": "point defect", "of": {"defect": "I on Se's site"}, "method": {"name": "r²SCAN+rVV10 supercell at one k-point, searched from several starting structures in PBEsol, corrected for its size, and set against HSE06's band edges", "program": "VASP 6.6.1, with our DFT code for the band edges and the permittivity, and pydefect 0.10.1 for the correction", "known_error": "Twenty donors' levels were 0.15 eV from measured ones on average, but the seven deeper than 0.1 eV were 0.4 off and the worst 1.4; formation energies were 0.5 eV off for Schottky and Frenkel pairs, nearly all in halides, and a like calculation of neutral oxygen vacancies was 0.8 eV off; those tests had no host whose gap r²SCAN closes."}, "caution": "Some of these results are doubtful; see the notes after them.", "values": {"host_band_gap_eV": 0.5, "stable_charges": [1, 0], "transition_levels": [{"charges": "+1/0", "above_valence_band_eV": 0.45, "below_conduction_band_eV": 0.05, "kind": "shallow donor"}], "formation_energy_with_fermi_level_at_valence_band_top_eV": {"+1": 1.47, "0": 1.92}, "formation_energy_with_fermi_level_in_mid_gap_eV": 1.72, "growth_for_these_energies": {"favours_the_defect": "most", "chemical_potentials_from_elements_at_0_K_eV": {"I": -1.06, "Se": -0.76}, "in_equilibrium_with": ["the phases into which the crystal would decompose, in its place", "I₂ gas at 1000 K and 1 bar", "elemental Si", "solid SiSe₂ (structure by analogy)"]}}, "structure": {"cell": {"a": 3.909, "b": 19.45, "c": 3.606}, "sites": [["Si", "4c", 0, 0.0371, 0.25], ["Si", "4c", 0, 0.6048, 0.25], ["Se", "4c", 0, 0.3201, 0.25]], "relaxed_in": "r²SCAN+rVV10", "starting_structure": "a calculated one from the Alexandria database"}, "ground_state": {"method": "r²SCAN+rVV10", "program": "our DFT code", "energy_above_hull_meV_per_atom": 53, "magnetic_order": "none"}, "notes_on_the_results": {"notes": ["Charges from +1 to −1 were calculated, in a supercell of 54 atoms whose images lie 10.8 Å apart. There, at one mean-value k-point, away from Γ, VASP relaxed ten defect structures with PBEsol, and then, with r²SCAN+rVV10, the best at each charge that the defect held. A relaxation stops, often at its first step in the second functional, once it is predicted to gain under 4 meV more in the first or 8 meV in the second, and that gain is counted. One that runs out of steps may have up to 50 meV left. The size correction (after Kumagai and Oba) uses a static permittivity of 7.0 to 10.6 by axis, from our DFT code's perturbation theory with r²SCAN. That functional gives this crystal a direct gap of only 0.07 eV, so the permittivity is a rough one, from a coarse k-mesh that avoids the points of high symmetry.", "Aligned by the mean electrostatic potential, HSE06's valence-band top lies 0.28 eV below r²SCAN+rVV10's, and its conduction-band bottom 0.18 eV above r²SCAN+rVV10's, whose gap is 0.04 eV with the supercell's settings. Since its bands meet or nearly do, r²SCAN+rVV10's edges needn't be the same states as HSE06's, so whatever rests on them is rough. Unless it is said below, a deep level stays put while those edges move, so its depth changes by that edge's shift.", "The level (+1/0) is shallow: no deeper state of its electron was found by a search that began in PBEsol, and a hydrogen-like model with a calculated band mass of 0.32 free-electron masses binds it by roughly 0.055 eV.", "At a charge of +1, it has 2 Si at 2.60 Å, where Se had 2 Si at 2.32 Å.", "These energies put the crystal 53 meV per atom above its competing phases of other formulas, so it is taken as level with them, which narrows the chemical potentials' range or fixes them.", "At a charge of −1 the extra electrons spread widely from each of the search's usual starting structures that settled in PBEsol, whose conduction band lies too low. So three distorted starting structures were relaxed again at a k-point where that band lies 0.08 eV higher. The lowest structure that kept those electrons localised gave no such state back at the usual k-point, with its atoms held. A DX centre isn't ruled out.", "With the Fermi level at the valence-band top, the formation energy is 3.16 eV at a charge of −1. By these runs that charge is never stable, and in a larger cell the defect may not keep it.", "I₂ is taken as no richer than at 1000 K and 1 bar, and all else is at 0 K. No growth is in equilibrium with so unstable a crystal. Its own atoms' chemical potentials are on average 0.05 eV higher than those that are used, and one element's may be many times that, which would shift the formation energies, but not the levels.", "With so narrow a gap in r²SCAN the bands are far from parabolic, so the band mass is rough, and so is a shallow level's depth. Only the nearest neighbours are listed, so longer bonds may be left out.", "The remaining notes are on the crystal's structure and ground state.", "The ground state's bands, in r²SCAN+rVV10, touch or overlap only slightly, and that functional can close a real gap."]}, "run_times": {"this_property": ["Our DFT code, r²SCAN single point, 2 runs (6 atoms): 5 s (80 k-points) and 9 s (640 k-points) on 4 vCPUs (AMD EPYC).", "Our DFT code, r²SCAN single point with band energies (6 atoms, 320 k-points, bands at 288 k-points): 5 s on 16 vCPUs (AMD EPYC).", "Our DFT code, r²SCAN single point with band energies (6 atoms, 320 k-points, bands at 4 k-points): 6 s on 4 vCPUs (AMD EPYC).", "Our DFT code, HSE06 single point with band energies, 2 runs (6 atoms, 100 k-points): 16 s (bands at 1 k-point) and 37 s (bands at 4 k-points) on 16 vCPUs (AMD EPYC).", "Our DFT code, r²SCAN single point with band energies (6 atoms, 160 k-points, bands at 4 k-points): 11 s on 4 vCPUs (Intel Xeon Platinum 8124M).", "Our DFT code, r²SCAN DFPT permittivity and Born charges with their ground state (6 atoms, 60 k-points): 2.5 min on 4 vCPUs (Intel Xeon 6975P-C).", "Our DFT code, r²SCAN DFPT Γ-point phonons with their ground state (6 atoms, 60 k-points): 5.3 min on 4 vCPUs (Intel Xeon Platinum 8488C).", "pydefect, finite-size charge corrections, 12 runs: 1 to 4 s each on 4 vCPUs, summing to 37 s.", "Its runs, timed or not, include those on the perfect crystal, and any on an element, but not those behind its hull of competing phases."]}}